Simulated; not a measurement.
{"formula": "BaPO3F", "space_group": "P2_1/c", "property": "electronic permittivity and Born charges", "method": {"name": "HSE06 perturbation theory, with the ions held, on the structure from r²SCAN", "program": "dft", "known_error": "In our tests of HSE06 on 19 crystals without moments, the electronic permittivity was typically 2% from the measured one, and at worst 35% too low."}, "notes": ["The indices and the reflectance, at normal incidence, hold well below the gap and above the vibrations, and the polarisability is by Clausius and Mossotti's relation. A single permittivity is a mean over directions, and the single index and the reflectance follow from the mean electronic permittivity. The principal indices are listed lowest first, and the birefringence is their spread.", "Tensors have x along a and y in the plane of a and b, and a Born tensor is that of the atom at its site's listed position, with a row for each direction of the field. An element's sites are numbered in the structure's order.", "The structure's stability wasn't tested in HSE06.", "The remaining notes are on the crystal's structure and ground state.", "The gap in r²SCAN is typically 20 to 30% too narrow, by our tests."], "structure": {"cell": {"a": 9.307, "b": 8.716, "c": 9.178, "beta": 104.63}, "sites": [["Ba", "4e", 0.0263, 0.1768, 0.1905], ["Ba", "4e", 0.4307, 0.6778, 0.7897], ["P", "4e", 0.2221, 0.5715, 0.0321], ["P", "4e", 0.2774, 0.0578, 0.9805], ["O", "4e", 0.114, 0.0932, 0.9164], ["O", "4e", 0.1446, 0.6873, 0.1074], ["O", "4e", 0.164, 0.5666, 0.8624], ["O", "4e", 0.3237, 0.5993, 0.4424], ["O", "4e", 0.3338, 0.1023, 0.1442], ["O", "4e", 0.3895, 0.5723, 0.0853], ["F", "4e", 0.1763, 0.0934, 0.5859], ["F", "4e", 0.3582, 0.1786, 0.8933]], "relaxed_in": "r²SCAN", "starting_structure": "a calculated one from the Materials Project"}, "values": {"electronic_permittivity": 2.54, "refractive_index": 1.59, "principal_refractive_indices": [1.588, 1.594, 1.601], "birefringence": 0.013, "reflectance_below_the_gap": 0.052, "electronic_polarisability_Å3_per_formula_unit": 7.3, "electronic_permittivity_tensor": [[2.53, 0, 0.02], [0, 2.54, 0], [0.02, 0, 2.55]], "born_charges_e": [{"site": "Ba1", "mean": 2.7, "tensor": [[2.66, -0.02, -0.08], [-0.02, 2.78, -0.03], [-0.07, -0.05, 2.66]]}, {"site": "Ba2", "mean": 2.7, "tensor": [[2.62, -0.12, -0.04], [-0.13, 2.83, 0.07], [-0.04, 0.04, 2.65]]}, {"site": "P1", "mean": 3.22, "tensor": [[3.22, -0.03, 0.07], [-0.04, 3.05, -0.02], [0.07, 0.12, 3.37]]}, {"site": "P2", "mean": 3.19, "tensor": [[3.22, -0.1, 0.24], [-0.24, 3.15, 0.13], [0.21, 0.15, 3.19]]}, {"site": "O1", "mean": -1.64, "tensor": [[-1.92, 0.22, -0.39], [0.19, -1.47, 0.03], [-0.33, 0.03, -1.53]]}, {"site": "O2", "mean": -1.59, "tensor": [[-1.7, 0.29, 0.28], [0.35, -1.39, -0.24], [0.3, -0.25, -1.67]]}, {"site": "O3", "mean": -1.65, "tensor": [[-1.38, -0.04, -0.14], [-0.03, -1.39, -0.11], [-0.18, -0.23, -2.17]]}, {"site": "O4", "mean": -1.57, "tensor": [[-1.33, -0.37, 0.07], [-0.45, -2.03, 0.35], [0.08, 0.31, -1.35]]}, {"site": "O5", "mean": -1.6, "tensor": [[-1.4, -0.06, -0.2], [-0.02, -1.46, -0.17], [-0.24, -0.22, -1.95]]}, {"site": "O6", "mean": -1.61, "tensor": [[-1.98, 0.24, -0.32], [0.14, -1.35, 0.03], [-0.29, 0.01, -1.51]]}, {"site": "F1", "mean": -1.08, "tensor": [[-0.83, 0.46, 0.15], [0.46, -1.66, -0.36], [0.15, -0.33, -0.74]]}, {"site": "F2", "mean": -1.07, "tensor": [[-1.19, -0.45, 0.36], [-0.41, -1.05, 0.35], [0.34, 0.33, -0.96]]}]}, "ground_state": {"method": "r²SCAN", "program": "dft", "energy_above_hull_meV_per_atom": 0, "magnetic_order": "none"}, "run_times": {"this_property": ["HSE06 single point (48 atoms, 4 k-points): 24 s on 16 vCPUs (AMD EPYC).", "HSE06 DFPT permittivity and Born charges with their ground state (48 atoms, 4 k-points, further k-points of its own for the field's response): 1.8 min on 32 vCPUs (AMD EPYC).", "Together these used 63 vCPU-minutes."]}}